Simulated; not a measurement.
{"formula": "Ba2AgBiO6", "space_group": "Fm-3m", "property": "electric field gradients and quadrupole couplings", "method": {"name": "r²SCAN", "program": "dft", "known_error": "In our tests on 74 crystals, 83 quadrupole couplings of various elements lay typically 10% from the measured ones, and within 25% four times in five, though small ones can be far off."}, "notes": ["The gradients are for atoms at rest. Vzz is the tensor's principal value of largest size. A coupling is the size of eQVzz/h, for the isotope's tabulated quadrupole moment Q (Stone, IAEA, INDC(NDS)-0833, 2021).", "Spin–orbit coupling is left out, which can move the gradients at and beside Bi. In our tests it moved some heavy elements' by next to nothing, and Bi's in Bi₂Se₃ by over half."], "caution": "The crystal's structure or ground state is in some doubt; see the notes after the results.", "structure": {"cell": {"a": 8.435}, "sites": [["Ag", "4a", 0, 0, 0], ["Ba", "8c", 0.25, 0.25, 0.25], ["Bi", "4b", 0.5, 0.5, 0.5], ["O", "24e", 0.2506, 0, 0]], "relaxed_in": "r²SCAN", "starting_structure": "a calculated one from the Open Quantum Materials Database"}, "values": {"sites": {"Ag": {"Vzz_1e21_V_per_m2": 0.0}, "Ba": {"Vzz_1e21_V_per_m2": 0.0}, "Bi": {"Vzz_1e21_V_per_m2": 0.0}, "O": {"Vzz_1e21_V_per_m2": 17.3, "asymmetry": 0.0, "Vzz_axis": "along ⟨100⟩ (along its bonds to Ag and Bi)", "isotope": "17O", "quadrupole_coupling_size_MHz": 10.7, "highest_NQR_line_MHz": 3.22}}}, "ground_state": {"method": "r²SCAN", "program": "dft", "energy_above_hull_meV_per_atom": 45, "magnetic_order": "none"}, "notes_on_the_results": {"notes": ["Among the atoms of O, Vzz lies along 3 different directions.", "By Löwdin's projections, O's p orbital along the axis of Vzz holds 1.38 electrons, and the two across it 1.80 each on average. These counts move charge from anions to cations, so they compare only between sites with like neighbours, and to about 0.03 electron. In our tests such counts followed large changes of a gradient, but not always those of about 10%.", "The remaining notes are on the crystal's structure and ground state.", "By the formula's charges, there are holes on its Ag or its anions, which r²SCAN may spread too far. So the real crystal may have moments or a gap, as most other salts with such holes do in our calculations."]}, "run_times": {"this_property": ["r²SCAN single point with electric field gradients, 2 runs (10 atoms): 17 s (11×11×11 k-mesh) and 22 s (14×14×14 k-mesh) on 4 vCPUs (Intel Xeon).", "r²SCAN single point (10 atoms, 9×9×9 k-mesh): 13 s on 4 vCPUs (Intel Xeon).", "Together these used 3.5 vCPU-minutes."]}}